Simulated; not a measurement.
{"material": "amorphous SiO₂/largely crystalline HfO₂ with an oxide layer of 50% Li and 50% Ti", "family": "dipole layers between amorphous silica and largely crystalline hafnia", "design": {"dopant": "Li", "codopant": "Ti", "share": 50}, "added_cations_1e14_per_cm2": {"Li": 3.63, "Ti": 3.63}, "method": "Learned potentials made this structure. NEP89 quenched the two films, and PET-MAD relaxed them, and then, with every mass set to 25 u, melted the middle of the stack at 5000 K, held it at 3200 K for 4.5 ps, cooled it to 1400 K in 9 ps and then to 100 K, and relaxed it. r²SCAN at 500 eV (PAW, Γ point, dipole correction) then relaxed it for up to 12 steps, towards 0.12 eV/Å. Atoms tagged 0 stayed where the potentials put them, and those tagged 2 moved as one body. The undoped stacks' and crystalline oxides' values were calculated beforehand in the DFT code, with the same PAW files. A threshold shift is the vacuum step of a blank, which is the same stack with a layer of HfO₂, less this stack's.", "check_against_measurements": "This method missed its check: for six elements, differences between mean shifts were 0.32 V off, where 0.25 was allowed and predicting no change gives 0.44. That supports a large change's direction, and not its size. The other quantities are unchecked. No measured shift was compared for Li. Measured with Ti alone, in other stacks: about +0.25 V for 1 nm of its oxide (Maeng et al., Applied Physics Letters 96, 082905, 2010).", "limits": "There is no silicon channel, gate metal or fixed charge, and the layer was put at the interface by hand. The potentials have no explicit long-range electrostatics. PET-MAD's energies favour large dipoles more than r²SCAN's do, so it probably exaggerates differences between layers. The slab's free faces can set its gap. The melt's height is fixed by an assumed volume for each oxide, which the added thickness mostly repeats.", "note": "This is one small glass. Its step scatters from glass to glass by 0.6 to 1.2 V, depending on the layer, so only the mean of many is a prediction. A state's shares are as the DFT code divides it among the atoms, and another division would give other shares.", "zero_of_the_shifts": "The blank only adds HfO₂ to HfO₂, which should shift nothing, yet its vacuum step lies 0.26 ± 0.05 V from that of the stack with no layer, for an unknown cause. So the zero of these shifts is unsure by about that much, and those from the blank were mostly more negative than the measured ones.", "threshold_shift_of_all_cells_V": {"mean": -0.652, "standard_error": 0.075, "cells": 128, "mean_from_the_stack_with_no_layer": -0.387}, "r2SCAN": {"vacuum_step_hafnia_less_silica_eV": -2.54, "slab_gap_eV": 1.981, "highest_filled_state_shares": {"Si": 0.05, "O": 0.93, "Hf": 0.0, "Ti": 0.0, "Li": 0.02}, "lowest_empty_state_shares": {"Si": 0.0, "O": 0.19, "Hf": 0.04, "Ti": 0.77, "Li": 0.0}, "threshold_shift_V": 0.939, "largest_force_left_eV_per_angstrom": 0.119, "dopants": {"Li": {"effective_coordination_number": 2.7, "oxygen_bond_angstrom": 1.935, "share_of_its_oxygens_on_Si": 0.5, "share_of_its_oxygens_on_Hf": 0.5}, "Ti": {"effective_coordination_number": 4.06, "oxygen_bond_angstrom": 1.855, "share_of_its_oxygens_on_Si": 0.24, "share_of_its_oxygens_on_Hf": 0.71}}, "Si_O_Si_bridges": 42, "oxygens_on_one_Si": 12, "O_O_bonds": 0}, "structure_from_the_learned_potentials": {"cell_angstrom": [10.5, 10.5, 28.0], "elements": "Si Si Si Si O Si O O O O O O O O Si O Si O O O O Si Si O Si O Si Si O Si O Si O O Si O O Si Si O Si O O O Si O Si O O O O O O O O Si O O O Si O O O O O O Si O O O Si O O O O Hf Hf Hf O O Hf O Hf O Hf O O Hf O O Hf Hf O O Hf Hf O O Hf Hf O O O O Hf O O Hf O Hf O O Hf O O O O O O O Hf O O O O Hf Hf O O O O O Hf Hf O O O O O O O O Hf Hf O O O O O Ti O Ti Li O Ti Ti O Li O Li O Li", "tags": "101101010100101010011001100100000010100100011100110111110010110101011110122222222111122111122121111111221112212121212212111211212211122212122222111111111111111111", "positions_angstrom": [[3.494, 0.248, 11.656], [0.029, 0.477, 6.117], [4.975, 2.841, 11.835], [1.329, 1.232, 9.78], [0.359, 4.674, 5.478], [7.807, 2.67, 11.256], [9.82, 3.483, 7.5], [6.743, 9.03, 11.123], [0.684, 6.24, 7.688], [3.22, 9.625, 12.752], [0.181, 1.954, 5.466], [3.672, 9.9, 7.77], [10.187, 7.73, 9.791], [10.15, 7.222, 5.489], [4.238, 4.035, 9.327], [7.643, 7.976, 5.567], [10.266, 6.326, 9.08], [6.54, 6.491, 7.365], [8.519, 3.264, 5.197], [6.095, 10.359, 8.908], [10.432, 7.436, 14.966], [5.299, 6.483, 8.377], [2.772, 0.63, 7.168], [4.167, 4.064, 12.554], [7.089, 10.312, 10.186], [7.267, 3.893, 7.42], [9.726, 9.904, 8.638], [2.718, 4.35, 13.294], [4.418, 3.445, 7.869], [9.18, 8.419, 5.994], [9.658, 9.838, 5.318], [4.358, 3.107, 6.298], [4.987, 6.878, 5.286], [2.139, 1.494, 8.396], [1.326, 4.061, 10.552], [1.559, 10.446, 6.326], [9.205, 3.375, 18.113], [0.732, 6.16, 6.058], [6.57, 6.749, 5.777], [5.092, 7.957, 9.012], [3.713, 6.039, 5.949], [9.44, 8.628, 7.613], [3.912, 6.239, 7.553], [4.745, 2.822, 10.25], [4.696, 9.52, 8.97], [3.095, 8.267, 15.412], [8.556, 4.02, 8.374], [9.779, 0.637, 7.562], [4.504, 1.379, 12.324], [8.656, 8.743, 12.93], [2.232, 6.563, 5.556], [0.624, 2.662, 10.078], [5.251, 5.326, 9.519], [6.134, 7.502, 13.257], [8.221, 3.271, 9.803], [7.03, 8.778, 12.701], [7.074, 5.351, 5.126], [8.817, 5.601, 8.697], [8.939, 2.705, 12.4], [9.993, 3.36, 5.889], [0.37, 5.271, 10.188], [2.198, 1.037, 11.133], [3.708, 4.437, 5.601], [0.513, 10.338, 9.588], [3.584, 1.677, 6.209], [1.617, 3.995, 12.154], [7.146, 3.866, 5.795], [2.725, 4.342, 9.755], [4.06, 9.968, 10.367], [8.572, 10.016, 9.713], [9.52, 6.145, 15.333], [5.812, 2.971, 5.565], [1.167, 2.439, 17.805], [0.723, 6.613, 22.821], [7.726, 6.613, 22.814], [4.226, 10.494, 21.343], [5.975, 2.659, 22.444], [7.725, 10.496, 21.345], [5.975, 4.129, 21.051], [9.478, 6.658, 20.858], [9.474, 2.658, 22.45], [8.191, 8.796, 15.842], [0.672, 9.579, 17.241], [5.279, 5.446, 14.677], [7.74, 4.243, 17.138], [5.977, 6.657, 20.858], [9.476, 4.13, 21.06], [1.875, 6.755, 15.399], [2.406, 5.315, 16.851], [4.3, 5.377, 19.206], [7.897, 9.514, 17.676], [7.726, 5.244, 21.34], [7.721, 3.806, 22.871], [0.4, 9.865, 15.31], [0.726, 5.246, 21.346], [4.529, 9.038, 14.103], [7.986, 3.347, 15.373], [7.798, 0.558, 19.205], [1.271, 3.508, 16.04], [2.566, 1.311, 18.751], [0.226, 5.035, 15.227], [7.723, 5.448, 19.213], [2.472, 1.41, 20.861], [2.474, 9.382, 21.06], [9.682, 1.625, 18.738], [6.085, 10.458, 17.37], [0.728, 0.234, 19.215], [0.723, 10.496, 21.346], [5.977, 1.406, 20.86], [4.311, 9.386, 17.02], [2.472, 6.66, 20.862], [6.244, 5.784, 17.124], [4.225, 5.245, 21.342], [4.494, 0.02, 15.346], [4.227, 6.611, 22.816], [4.236, 0.052, 19.208], [9.474, 9.381, 21.054], [4.226, 3.804, 22.869], [2.618, 3.419, 14.622], [5.976, 9.378, 21.054], [5.791, 1.424, 18.763], [4.052, 2.516, 18.438], [6.42, 2.988, 17.788], [0.725, 1.364, 22.821], [1.566, 7.736, 17.445], [9.386, 6.633, 18.799], [2.475, 2.658, 22.446], [9.126, 5.968, 16.926], [7.724, 9.055, 22.871], [0.722, 9.056, 22.872], [9.68, 8.52, 18.281], [4.304, 7.704, 18.318], [2.567, 6.392, 18.6], [2.474, 7.909, 22.448], [4.226, 9.053, 22.87], [0.726, 3.806, 22.874], [9.447, 0.37, 17.247], [7.726, 1.363, 22.82], [7.197, 7.94, 18.7], [4.224, 1.362, 22.815], [2.475, 4.131, 21.057], [9.475, 1.409, 20.864], [5.976, 7.907, 22.444], [9.474, 7.907, 22.444], [7.173, 1.186, 11.014], [5.538, 8.154, 15.868], [2.516, 10.406, 17.288], [6.273, 9.955, 13.497], [6.508, 3.39, 12.024], [6.346, 6.61, 15.177], [2.576, 5.9, 13.754], [9.006, 2.36, 14.25], [4.733, 4.106, 17.759], [8.105, 6.019, 14.625], [5.872, 6.648, 18.739], [9.289, 9.474, 14.612], [8.47, 0.642, 14.448], [5.675, 5.368, 12.825], [0.103, 2.332, 15.02], [6.367, 0.568, 14.947], [0.686, 5.712, 19.202], [9.71, 8.588, 11.238]]}, "structure_after_r2SCAN": {"cell_angstrom": [10.5, 10.5, 28.0], "elements": "Si Si Si Si O Si O O O O O O O O Si O Si O O O O Si Si O Si O Si Si O Si O Si O O Si O O Si Si O Si O O O Si O Si O O O O O O O O Si O O O Si O O O O O O Si O O O Si O O O O Hf Hf Hf O O Hf O Hf O Hf O O Hf O O Hf Hf O O Hf Hf O O Hf Hf O O O O Hf O O Hf O Hf O O Hf O O O O O O O Hf O O O O Hf Hf O O O O O Hf Hf O O O O O O O O Hf Hf O O O O O Ti O Ti Li O Ti Ti O Li O Li O Li", "tags": "101101010100101010011001100100000010100100011100110111110010110101011110122222222111122111122121111111221112212121212212111211212211122212122222111111111111111111", "positions_angstrom": [[3.506, 0.232, 11.652], [0.029, 0.477, 6.117], [4.999, 2.81, 11.822], [1.334, 1.223, 9.778], [0.359, 4.674, 5.478], [7.817, 2.624, 11.241], [9.82, 3.483, 7.5], [6.758, 8.994, 11.118], [0.684, 6.24, 7.688], [3.244, 9.603, 12.755], [0.181, 1.954, 5.466], [3.672, 9.9, 7.77], [10.197, 7.71, 9.793], [10.15, 7.222, 5.489], [4.252, 4.027, 9.326], [7.643, 7.976, 5.567], [10.274, 6.312, 9.074], [6.54, 6.491, 7.365], [8.519, 3.264, 5.197], [6.113, 10.331, 8.889], [10.456, 7.316, 14.946], [5.299, 6.483, 8.377], [2.772, 0.63, 7.168], [4.193, 4.034, 12.544], [7.092, 10.278, 10.173], [7.267, 3.893, 7.42], [9.726, 9.904, 8.638], [2.74, 4.291, 13.275], [4.418, 3.445, 7.869], [9.18, 8.419, 5.994], [9.658, 9.838, 5.318], [4.358, 3.107, 6.298], [4.987, 6.878, 5.286], [2.139, 1.494, 8.396], [1.335, 4.046, 10.543], [1.559, 10.446, 6.326], [9.267, 3.288, 18.083], [0.732, 6.16, 6.058], [6.57, 6.749, 5.777], [5.083, 7.95, 9.023], [3.713, 6.039, 5.949], [9.44, 8.628, 7.613], [3.912, 6.239, 7.553], [4.77, 2.807, 10.242], [4.699, 9.512, 8.96], [3.116, 8.178, 15.426], [8.556, 4.02, 8.374], [9.779, 0.637, 7.562], [4.516, 1.358, 12.328], [8.653, 8.65, 12.932], [2.232, 6.563, 5.556], [0.626, 2.645, 10.091], [5.258, 5.321, 9.52], [6.149, 7.422, 13.237], [8.238, 3.256, 9.808], [7.03, 8.708, 12.686], [7.074, 5.351, 5.126], [8.817, 5.601, 8.697], [8.953, 2.599, 12.393], [9.993, 3.36, 5.889], [0.375, 5.249, 10.18], [2.21, 1.016, 11.129], [3.708, 4.437, 5.601], [0.513, 10.333, 9.588], [3.584, 1.677, 6.209], [1.62, 3.975, 12.152], [7.146, 3.866, 5.795], [2.742, 4.326, 9.771], [4.096, 9.966, 10.373], [8.586, 9.998, 9.732], [9.55, 6.031, 15.33], [5.812, 2.971, 5.565], [1.204, 2.317, 17.792], [0.77, 6.543, 22.83], [7.773, 6.542, 22.822], [4.273, 10.424, 21.352], [6.022, 2.588, 22.452], [7.772, 10.426, 21.354], [6.022, 4.059, 21.06], [9.525, 6.587, 20.867], [9.522, 2.588, 22.459], [8.22, 8.69, 15.853], [0.71, 9.478, 17.249], [5.308, 5.359, 14.665], [7.791, 4.143, 17.112], [6.024, 6.586, 20.867], [9.523, 4.059, 21.068], [1.902, 6.665, 15.41], [2.446, 5.21, 16.851], [4.349, 5.278, 19.214], [7.944, 9.423, 17.684], [7.773, 5.174, 21.349], [7.768, 3.736, 22.88], [0.426, 9.735, 15.324], [0.773, 5.176, 21.355], [4.524, 8.962, 14.097], [8.016, 3.198, 15.385], [7.846, 0.457, 19.221], [1.312, 3.386, 16.01], [2.612, 1.212, 18.752], [0.251, 4.915, 15.262], [7.775, 5.364, 19.224], [2.519, 1.339, 20.87], [2.521, 9.312, 21.068], [9.73, 1.54, 18.731], [6.139, 10.378, 17.363], [0.77, 0.148, 19.23], [0.77, 10.426, 21.355], [6.024, 1.336, 20.869], [4.358, 9.293, 17.023], [2.519, 6.59, 20.871], [6.3, 5.696, 17.119], [4.272, 5.174, 21.351], [4.51, -0.065, 15.356], [4.274, 6.541, 22.825], [4.29, -0.033, 19.227], [9.522, 9.31, 21.063], [4.273, 3.734, 22.878], [2.647, 3.337, 14.592], [6.023, 9.308, 21.063], [5.846, 1.332, 18.762], [4.1, 2.403, 18.408], [6.481, 2.926, 17.845], [0.772, 1.293, 22.83], [1.592, 7.63, 17.463], [9.435, 6.539, 18.805], [2.522, 2.588, 22.455], [9.167, 5.89, 16.932], [7.771, 8.984, 22.88], [0.769, 8.986, 22.88], [9.716, 8.432, 18.307], [4.342, 7.59, 18.308], [2.609, 6.279, 18.583], [2.521, 7.838, 22.456], [4.273, 8.983, 22.879], [0.773, 3.736, 22.882], [9.486, 0.283, 17.253], [7.773, 1.293, 22.829], [7.221, 7.854, 18.686], [4.272, 1.292, 22.824], [2.522, 4.06, 21.066], [9.522, 1.339, 20.873], [6.023, 7.836, 22.452], [9.521, 7.837, 22.453], [7.156, 1.152, 11.004], [5.555, 8.066, 15.86], [2.554, 10.286, 17.315], [6.28, 9.874, 13.503], [6.534, 3.357, 12.024], [6.372, 6.531, 15.157], [2.604, 5.832, 13.772], [9.038, 2.238, 14.232], [4.778, 4.006, 17.752], [8.127, 5.883, 14.644], [5.914, 6.545, 18.728], [9.313, 9.358, 14.607], [8.505, 0.525, 14.462], [5.705, 5.32, 12.797], [0.143, 2.217, 14.994], [6.363, 0.517, 14.929], [0.73, 5.618, 19.224], [9.651, 8.578, 11.196]]}, "run_times": ["melt and quench of 2 cells with the learned potential PET-MAD, 64 runs (162 atoms): 2,114 to 5,623 s each on 4 vCPUs (AMD EPYC, Intel Xeon).", "r²SCAN relaxation, 128 runs (162 atoms): 72 to 1,006 s each on 16 vCPUs (AMD EPYC, Intel Xeon).", "HSE06 single point, 4 runs (162 atoms): 407 to 1,090 s each on 16 vCPUs (AMD EPYC, Intel Xeon)."]}